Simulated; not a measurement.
{"formula": "Nd3PuN4", "space_group": "P2/c", "property": "relaxed structure and formation energy", "method": {"name": "r²SCAN", "program": "our DFT code", "known_error": "On compounds of Pa to Cm in our tests, with or without rVV10, it missed over 50 measured formation enthalpies by 0.07 to 0.08 eV per atom and 147 volumes by 2.2% on average."}, "notes": ["A learned potential took the relaxation's first steps, and DFT finished it. No distortion of lower symmetry was looked for, except any that an order of spins or orbitals brings, so the crystal may be unstable against one.", "The values with spin–orbit coupling rest on a further run, with no atom moved and the spins started along c. All the others leave it out. The coupling's change in the states at the Fermi level is from a coarse mesh of k-points, which in our tests left it up to 0.06 per eV per atom off.", "The hull is built from a list of measured and predicted phases of these elements, in the same method. Most of those were relaxed by a learned potential and then loosely by DFT, which in a few left the potential's cell as it was.", "The density takes Pu's mass number as 244.", "The states at the Fermi level are averaged over about 0.1 eV.", "A label such as Nd1 counts that element's sites, in the structure's order.", "Our list of phases has no other structure of this formula, so none was compared.", "Nd is calculated as trivalent, with its 4f electrons held in the core, so their moment and levels are left out. Its PAW file is pslibrary's, regenerated with an added f projector that was set by agreement with VASP.", "Holding 4f in the core leaves false steps in formation energy from one lanthanide to the next. The energy above the hull mostly cancels these steps. A frozen 4f shell overstates the lanthanides' contraction.", "A partly filled 5f shell has several states in r²SCAN, and a calculation can end in one that is up to 0.1 eV per atom above the lowest, with another gap and another ranking of the magnetic orders. In our tests, r²SCAN's volumes for metals with moments on plutonium ran from 6% too small to 10% too large.", "The moments on plutonium are the spins alone, without the orbital moment, which opposes the spin and is usually as large or larger. The real moments on plutonium, and their order, may be quite different, and in many such metals they vanish. With five 5f electrons plutonium's real moment is about 1 μB at most, and with six it is zero, so a larger spin here doesn't mean a larger real moment.", "Plutonium has no stable isotope, so this crystal is radioactive.", "DFT can miss strong correlation in the 5f bands of plutonium, so the real states at the Fermi level may be quite different.", "The formation energy isn't corrected for spin–orbit coupling.", "Its values with spin–orbit coupling are our DFT code's without it, plus the changes that VASP finds in r²SCAN, since our DFT code can't add it with our PAW files that hold 4f electrons in the core.", "r²SCAN can give a metal moments that are too large, or that the real one lacks, and can choose the wrong order."], "structure": {"cell": {"a": 6.237, "b": 7.211, "c": 6.236, "beta": 109.45}, "sites": [["Nd", "2e", 0, 0.125, 0.25], ["Nd", "2e", 0, 0.6245, 0.25], ["Nd", "2f", 0.5, 0.3752, 0.25], ["Pu", "2f", 0.5, 0.8753, 0.25], ["N", "4g", 0.2542, 0.3667, 0.508], ["N", "4g", 0.2672, 0.1167, 0.9957]], "relaxed_in": "r²SCAN", "before_relaxation": {"source": "a calculated one from the Alexandria database", "space_group": "P2/c", "cell": {"a": 6.232, "b": 7.196, "c": 6.228, "beta": 109.57}, "sites": [["Nd", "2e", 0, 0.1251, 0.25], ["Nd", "2e", 0, 0.6246, 0.25], ["Nd", "2f", 0.5, 0.3752, 0.25], ["Pu", "2f", 0.5, 0.8756, 0.25], ["N", "4g", 0.258, 0.3625, 0.5133], ["N", "4g", 0.2729, 0.1136, 0.996]]}}, "values": {"formation_energy_eV_per_atom": -1.591, "energy_above_hull_meV_per_atom": 2, "band_gap_eV": 0.0, "states_at_fermi_level_per_eV_per_atom": 0.35, "unenhanced_sommerfeld_coefficient_mJ_per_K2_per_mol_of_atoms": 0.82, "density_g_per_cm3": 9.2, "volume_Å3_per_atom": 16.53, "magnetic_order_without_4f_moments": "antiferromagnetic", "kind_of_order_is_decided_in_this_method": true, "net_moment_without_4f_moments_μB_per_formula_unit": 0.0, "band_gap_with_spin_orbit_eV": 0.0, "states_at_fermi_level_with_spin_orbit_per_eV_per_atom": 0.48, "dimensions_of_bonding": 3, "is_polar": false, "nearest_neighbours_Å": {"Pu–N": 2.44, "Nd–N": 2.53}, "neighbours": {"Nd1": "6 N (4 at 2.54 and 2 at 2.66 Å), 4 Pu at 3.60 Å and 8 Nd (7 at 3.60 and 1 at 3.61 Å) [NdN₆ octahedron, angles 86 to 93°]", "Nd2": "6 N (2 at 2.53, 2 at 2.62 and 2 at 2.63 Å), 10 Nd (9 at 3.60 and 1 at 3.61 Å) and 2 Pu at 3.60 Å [NdN₆ octahedron, angles 86 to 92°]", "Nd3": "6 N (4 at 2.56 and 2 at 2.57 Å), 8 Nd at 3.60 Å and 4 Pu (3 at 3.60 and 1 at 3.61 Å) [NdN₆ octahedron, angles 86 to 93°]", "Pu": "6 N (2 at 2.44, 2 at 2.47 and 2 at 2.48 Å), 2 Pu at 3.60 Å and 10 Nd (9 at 3.60 and 1 at 3.61 Å) [PuN₆ octahedron, angles 86 to 92°]", "N1": "1 Pu at 2.48 Å and 5 Nd at 2.53 to 2.62 Å", "N2": "2 Pu at 2.44 and 2.47 Å and 4 Nd at 2.54 to 2.66 Å"}, "lowest_mixture_of_other_formulas": [{"formula": "NdN", "space_group": "Fm-3m", "share_of_atoms": 0.5, "formation_energy_eV_per_atom": -1.59, "structure_is_from": "the Materials Project"}, {"formula": "NdPuN2", "space_group": "R-3m", "share_of_atoms": 0.5, "formation_energy_eV_per_atom": -1.595, "structure_is_by_analogy": true}], "energy_above_that_mixture_meV_per_atom": 2}, "notes_on_the_results": {"notes": ["Through its 6 N, Nd1 shares edges with 8 Nd and 4 Pu, and corners with 4 Nd (Nd–N–Nd 174 to 177°) and 2 Pu. Through its 6 N, Nd2 shares edges with 10 Nd and 2 Pu, and corners with 2 Nd (Nd–N–Nd 177°) and 4 Pu. Through its 6 N, Nd3 shares edges with 8 Nd and 4 Pu, and corners with 6 Nd (Nd–N–Nd 174 to 177°). Through its 6 N, Pu shares edges with 10 Nd and 2 Pu, and corners with 6 Nd.", "The formation energy is relative to double hcp Nd, distorted δ-Pu (not its usual form, antiferromagnetic in r²SCAN, unlike the real metal) and N₂ molecules."]}, "run_times": {"relaxation_and_ground_state": ["The learned potential PET-OMat, first guess at the structure, which DFT may not use (16 atoms): 8 s on 4 vCPUs (AMD EPYC).", "Our DFT code, r²SCAN single point (16 atoms, 40 k-points, spin-polarised): 7.8 min on 4 vCPUs (Intel Xeon).", "Our DFT code, r²SCAN single point, 17 runs (spin-polarised): from 44 s to 11 min (both of those: 32 atoms, 96 k-points, light settings) on 16 vCPUs, summing to 58 min.", "Our DFT code, r²SCAN relaxation, 2 runs (spin-polarised, 6 steps): 4.2 min (16 atoms, 144 k-points) and 4.5 min (32 atoms, 72 k-points) on 16 vCPUs (Intel Xeon).", "Our DFT code, r²SCAN single point with band energies (32 atoms, 192 k-points, bands at 152 k-points, spin-polarised): 2.0 min on 16 vCPUs (AMD EPYC)."]}}